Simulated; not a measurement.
{"formula": "C11H15ClN4O", "space_group": "P-1", "property": "spin–orbit splittings at the band edges", "method": {"name": "r²SCAN with spin–orbit coupling", "program": "dft", "known_error": "In our tests on 11 semiconductors with no atom heavier than tellurium, r²SCAN's split-off energies were typically 5% under the measured ones (in Carrier and Wei, arXiv:cond-mat/0403409), while its gaps are usually too narrow, and its spin splittings have had only one test against measurement (Sakano et al., arXiv:1205.3005)."}, "notes": ["The bands, and so the gap, were made self-consistent with spin–orbit coupling, with no atom moved.", "The crystal has an inversion, which with time reversal keeps every level twofold, so no band's spins are split.", "Coordinates of k are in the reciprocal axes of the conventional cell.", "The remaining notes are on the crystal's structure and ground state.", "In a crystal of molecules, the gap in r²SCAN+rVV10 was typically 35 to 45% narrower than by G₀W₀ in our tests."], "caution": "The crystal's structure or ground state is in some doubt; see the notes after the results.", "values": {"r²SCAN_gap_without_the_coupling_eV": 3.22, "r²SCAN_gap_with_the_coupling_eV": 3.22, "valence_top_at": "zone-boundary point k = (0.5, 0, −0.5)", "conduction_bottom_at": "near k = (0.46, 0.21, −0.33)", "valence_spin_splitting_meV": 0, "valence_spin_splitting_coefficient_α_eV_Å": 0, "conduction_spin_splitting_meV": 0, "conduction_spin_splitting_coefficient_α_eV_Å": 0}, "structure": {"cell": {"a": 5.782, "b": 10.881, "c": 10.066, "alpha": 106.25, "beta": 101.37, "gamma": 97.21}, "sites": [["C", "2i", -0.0388, 0.4068, 0.1313], ["C", "2i", -0.0473, 0.2954, -0.0022], ["C", "2i", 0.1171, 0.2033, 0.0324], ["C", "2i", 0.1848, 0.7572, 0.5995], ["C", "2i", 0.275, 0.1803, 0.6034], ["C", "2i", 0.2176, 0.481, 0.2036], ["C", "2i", 0.3735, 0.7778, 0.5304], ["C", "2i", 0.3848, 0.689, 0.3955], ["C", "2i", 0.3825, 0.3884, 0.2369], ["C", "2i", 0.3737, 0.2789, 0.1015], ["C", "2i", 0.4356, 0.1157, 0.4139], ["H", "2i", 0.0277, 0.9298, 0.3813], ["H", "2i", 0.1079, 0.6329, 0.7926], ["H", "2i", 0.1541, 0.5261, 0.8937], ["H", "2i", 0.0969, 0.217, 0.7589], ["H", "2i", 0.0523, 0.158, 0.1063], ["H", "2i", 0.0104, 0.3371, 0.9194], ["H", "2i", 0.2326, 0.7563, 0.0513], ["H", "2i", 0.0937, 0.5664, 0.3905], ["H", "2i", 0.1937, 0.8348, 0.6994], ["H", "2i", 0.1115, 0.1234, 0.9366], ["H", "2i", 0.3201, 0.3476, 0.3143], ["H", "2i", 0.2875, 0.5296, 0.134], ["H", "2i", 0.4349, 0.5558, 0.7128], ["H", "2i", 0.5068, 0.7866, 0.8748], ["H", "2i", 0.5602, 0.6796, 0.9749], ["O", "2i", 0.0182, 0.6618, 0.5556], ["N", "2i", 0.1008, 0.1533, 0.6657], ["N", "2i", 0.2151, 0.5821, 0.333], ["N", "2i", 0.2626, 0.0913, 0.4743], ["N", "2i", 0.4409, 0.2882, 0.6692], ["Cl", "2i", 0.4108, 1.0014, 0.248]], "relaxed_in": "r²SCAN+rVV10", "starting_structure": "a measured one from the Crystallography Open Database"}, "ground_state": {"method": "r²SCAN+rVV10", "program": "dft", "energy_above_hull_meV_per_atom": 182, "magnetic_order": "none"}, "notes_on_the_results": {"notes": ["Without the coupling, neither edge is a threefold level that lies clear of the other bands, so no split-off energy is given.", "The remaining notes are on the crystal's structure and ground state.", "The crystal's relaxation moved far from the starting structure.", "Its cell's c ends 7% shorter than in the measured structure from which it began. The calculation leaves out thermal and zero-point expansion."]}, "run_times": {"this_property": ["r²SCAN single point, 2 runs (64 atoms): 5 s (16 k-points) and 13 s (72 k-points) on 16 vCPUs (AMD EPYC).", "r²SCAN single point with band energies, 3 runs (64 atoms, 16 k-points): from 20 s (bands at 92 k-points) to 47 s (bands at 46 k-points) on 16 vCPUs, summing to 93 s.", "r²SCAN+SOC single point with band energies (64 atoms, 16 k-points, with a search for the band edges over many further k-points): 19 s on 16 vCPUs (AMD EPYC).", "Together these used 35 vCPU-minutes."]}}